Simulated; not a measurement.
{"subject": "Diffusion of one Ir adatom at an A step (with a square microfacet), with Ni in every second site of its edge, of Ir(111)", "series": ["Ir adatoms at an A step (with a square microfacet) of Ir(111), with a solute in its edge, in which the solute changes"], "substrate": "The cell has Ir₇₈Ni₂ and one adatom, in 10.83 × 11.17 Å at 90°, and is 24.3 Å high. It was cut from the fcc crystal (a = 3.830 Å in PBEsol), with close-packed rows along x, and its lowest 40 atoms are held. The slab is the vicinal (3 2 2) face, whose straight steps have no kinks and lie only four or five rows apart. The added element's arrangement is a chosen model, and wasn't compared with others, such as mixed, clustered or misfitted ones. The clean slab was relaxed in each semilocal method, also from one random shake, which found nothing lower by over 0.02 eV. No other reconstruction was tried, whatever the real face does.", "method": {"PBEsol": "Plane-wave PAW in the DFT code, with a cutoff of 420 eV (the middle of a smooth one), 3 × 3 k-points centred on Γ, Gaussian smearing of 0.15 eV extrapolated to zero, and a dipole correction. Spin is collinear, with a free moment. Each site and saddle is converged to 0.03 eV/Å on DFT's own forces, and each saddle's DFT curvature along its path is negative or nearly zero, unless a doubt says otherwise. Forces had an SCF tolerance of 1e-6 eV an atom, which is looser than the default. Each energy had the default, and the program's search for lower electronic states. In a magnetic slab that search keeps the order of the slab's moments.", "r²SCAN+rVV10": "Converged in the same way at its own lattice constant (+0.1%), with a cutoff of 570 eV. Its points began at PBEsol's, and it had no search of its own for other sites or paths.", "RPBE": "Converged in the same way at its own lattice constant (+1.5%), with a cutoff of 420 eV. Its points began at PBEsol's, and it had no search of its own for other sites or paths.", "search": "The learned potential PET-OMat-S v1.0.0 and then PET-OMAD-S v1.0.0, corrected to this case's 56 PBEsol points, proposed the structures. From 22 unlike places it found 11 sites and traced 13 paths between sites, and 6 exchanges with one surface atom, of which DFT followed the lowest if it came within about 0.6 eV of the hops. Every energy here is DFT's, but which sites a saddle joins, and the stability of each point in other directions, rest on that corrected potential.", "left_out": "The energies have no zero-point or thermal part, and no spin–orbit coupling. The cell is neutral, and the surface has no defects but those named."}, "known_errors": ["Against 5 measured barriers along steps, r²SCAN+rVV10's median error is 35% (0.27 eV), and against 10 measured Ehrlich–Schwoebel barriers it is 0.15 eV (120% of their mean size), with 0.68 eV the worst. PBEsol's are 39% and 136%, and RPBE's 30% and 98%. Always guessing the median measured value would err by 18% and 0.05 eV (44%), so both miss our marks. It was noticed afterwards that one measured descent probably counts from a trap at the step's brink. Counted so, r²SCAN+rVV10's median error falls to 0.10 eV (85%), which still misses. Real steps have kinks, at which descent can be easier. On flat faces, mostly of metals, r²SCAN+rVV10's barriers have a median error of 26% against 87 measurements, which misses our mark of 20%.", "Against 26 measured adsorption energies of metal atoms, nearly all on metals, r²SCAN+rVV10's median error is 26% (0.53 eV; always guessing the measured median gives 15%), and it binds too strongly in 21. That misses our mark of 10%.", "A harder search from other starts, begun on another potential, was made for 7 random cases of this sort (1 slower one had not ended, and may do worse). It changed none of 27 barriers by over 0.03 eV, and 1 more had a value in only one of the searches. Rearranged structures are only met by chance, and it met one over 0.1 eV below the usual search's lowest in none of those cases.", "In 4 random cases at steps, one more layer with a finer k-mesh and more vacuum changed barriers by a mean of 0.02 eV (4% of their mean size) and at most 0.05 eV, and adsorption energies by a mean of 0.01 eV (1% or less of their mean size) and at most 0.01 eV. It changed one case's Ehrlich–Schwoebel barriers by more, from +0.09 to -0.06 eV by a hop, and from -0.07 to -0.16 by exchange. Wider terraces weren't tried. "], "meanings": "An adsorption energy is from the clean slab and the free atom, and is negative where the atom binds. The terrace's hop runs along the step, between the first and second rows behind the edge's own. A barrier for descending counts from the lowest site at the brink, or from the terrace's if the brink has none. An Ehrlich–Schwoebel barrier is the descent's saddle less that of the terrace's hop. In an exchange the adatom takes the place of an atom of the edge, and pushes it out to the step's foot. Exchange on the terrace and along the foot isn't covered, though on some (100) faces it is the terrace's easier move.", "doubts": ["Some of these results are doubtful; see the notes after them."], "energies_eV": {"barrier for hopping along the step's foot": {"PBEsol": 1.438, "r²SCAN+rVV10": 1.404, "RPBE": 1.277}, "barrier for descending by a hop": {"PBEsol": 0.878, "r²SCAN+rVV10": 0.704, "RPBE": 0.768}, "Ehrlich–Schwoebel barrier, by a hop": {"PBEsol": 0.269, "r²SCAN+rVV10": 0.2, "RPBE": 0.186}, "barrier for descending by exchange": {"PBEsol": 0.306, "r²SCAN+rVV10": 0.223, "RPBE": 0.264}, "Ehrlich–Schwoebel barrier, by exchange": {"PBEsol": -0.304, "r²SCAN+rVV10": -0.281, "RPBE": -0.319}, "energy at the step's foot, from the terrace": {"PBEsol": -1.339, "r²SCAN+rVV10": -1.384}, "adsorption energy at the step's foot": {"PBEsol": -7.608, "r²SCAN+rVV10": -6.95, "RPBE": -5.938}, "adsorption energy in the rearranged structure": {"PBEsol": -8.352}}, "agreement_between_methods": ["The barrier for hopping along the step's foot spans 0.161 eV among these 3 methods, or 12% of their mean size.", "The adsorption energy at the step's foot spans 1.670 eV among these 3 methods, or 24% of their mean size.", "Of descent by a hop and descent by exchange, descent by exchange is lower in PBEsol, r²SCAN+rVV10 and RPBE.", "They agree on the sign of each energy that more than one of them gives."], "rates_per_second": {"about": "At 25, 100, 250 and 400 °C, for crossing one copy of that saddle from the site that its barrier counts from, by transition-state theory with no tunnelling or recrossing. Every method takes PBEsol's prefactors, which treat the adatom alone, on a held slab, as a quantum harmonic oscillator. The prefactors haven't been checked against measurements, and an error of 0.1 eV in a barrier changes a rate 49-fold at 25 °C and 5.6-fold at 400 °C.", "hopping on the terrace": {"prefactor": "3.2e12, 3.1e12, 3.1e12, 3.1e12 (from vibrations of 3.1, 3.2 and 4.8 THz at the site, and 3.2 and 4.9 THz across the saddle)", "PBEsol": "1.3e3, 9.7e4, 1.4e7, 2.2e8", "r²SCAN+rVV10": "3.3e4, 1.3e6, 8.9e7, 9.2e8", "RPBE": "6.0e3, 3.4e5, 3.4e7, 4.3e8", "fastest_over_slowest": "26, 14, 6.4, 4.3"}, "hopping along the step's foot": {"prefactor": "4.2e12, 4.2e12, 4.2e12, 4.2e12 (from vibrations of 2.8, 3.4 and 4.7 THz at the site, and 2.3 and 4.9 THz across the saddle)", "PBEsol": "2.1e-12, 1.6e-7, 5.8e-2, 7.1e1", "r²SCAN+rVV10": "7.8e-12, 4.6e-7, 1.2e-1, 1.3e2", "RPBE": "1.1e-9, 2.4e-5, 2.1e0, 1.1e3", "fastest_over_slowest": "5.3e2, 1.5e2, 36, 16"}, "descending by a hop": {"prefactor": "1.7e12, 1.7e12, 1.7e12, 1.7e12 (from vibrations of 2.3, 2.4 and 5.4 THz at the site, and 3.3 and 5.1 THz across the saddle)", "PBEsol": "2.5e-3, 2.4e0, 5.9e3, 4.6e5", "r²SCAN+rVV10": "2.2e0, 5.3e2, 2.8e5, 9.1e6", "RPBE": "1.8e-1, 7.2e1, 6.8e4, 3.0e6", "fastest_over_slowest": "8.7e2, 2.2e2, 47, 20"}, "descending by exchange": {"prefactor": "3.2e12, 3.1e12, 3.1e12, 3.1e12 (assumed to be that for hopping on the terrace, so these rates may be tenfold off or more)", "PBEsol": "2.1e7, 2.3e8, 3.5e9, 1.6e10", "r²SCAN+rVV10": "5.4e8, 3.1e9, 2.2e10, 6.7e10", "RPBE": "1.1e8, 8.6e8, 9.0e9, 3.3e10", "fastest_over_slowest": "25, 13, 6.3, 4.2"}}, "sites_and_saddles_in_PBEsol": {"terrace site": {"nearest_neighbours_A": "2 Ir at 2.41, 1 Ir at 2.42", "distance_beyond_the_edge's_row_A": -2.96, "height_over_the_edge's_row_A": 1.79, "most_displaced_atom_of_the_slab": "Ir, by 0.23 Å", "adatom's_Bader_charge_e": -0.08, "adatom's_Hirshfeld_moment_muB": 0.0, "change_in_the_work_function_eV": -0.36, "atoms_around_the_adatom_A": "Ir 0.00 0.00 0.00; Ir 1.51 -1.19 -1.45; Ir -1.51 -1.19 -1.45; Ir 0.00 1.41 -1.96; Ni 0.00 -3.26 -1.24; Ir 2.72 1.21 -1.99; Ir -2.72 1.21 -1.99; Ir 0.00 -0.75 -3.77"}, "saddle on the terrace": {"nearest_neighbours_A": "1 Ir at 2.38, 1 Ir at 2.40", "distance_beyond_the_edge's_row_A": -3.33, "height_over_the_edge's_row_A": 1.95, "most_displaced_atom_of_the_slab": "Ir, by 0.21 Å", "adatom's_Bader_charge_e": -0.07, "adatom's_Hirshfeld_moment_muB": 0.24, "cell's_moment_muB": 0.39, "change_in_the_work_function_eV": -0.37, "adatom's_rough_share_of_the_motion_along_the_path": 0.93, "atoms_around_the_adatom_A": "Ir 0.00 0.00 0.00; Ir 0.77 -1.60 -1.59; Ir -0.78 0.94 -2.06; Ir 1.96 0.81 -2.02; Ir -2.06 -1.43 -1.60; Ir -0.75 -3.67 -1.25; Ir 3.38 -1.47 -1.64; Ir 0.63 3.15 -2.55; Ir -3.46 0.82 -2.08; Ir -0.73 -1.14 -3.91"}, "site at the brink": {"energy_over_the_terrace_site_eV": -0.054, "nearest_neighbours_A": "1 Ir at 2.45, 2 Ir at 2.47", "distance_beyond_the_edge's_row_A": -1.4, "height_over_the_edge's_row_A": 2.01, "most_displaced_atom_of_the_slab": "Ir, by 0.11 Å", "adatom's_Bader_charge_e": -0.1, "adatom's_Hirshfeld_moment_muB": 0.0, "change_in_the_work_function_eV": -0.4, "atoms_around_the_adatom_A": "Ir 0.00 0.00 0.00; Ir 0.00 -1.79 -1.68; Ir 1.40 0.44 -1.99; Ir -1.40 0.44 -1.99; Ni 2.74 -1.76 -1.76; Ni -2.74 -1.76 -1.76; Ir 0.00 2.72 -2.52"}, "saddle of the descent by a hop": {"energy_over_the_terrace_site_eV": 0.825, "nearest_neighbours_A": "1 Ir at 2.28, 1 Ni at 2.28", "distance_beyond_the_edge's_row_A": 0.91, "height_over_the_edge's_row_A": 1.48, "most_displaced_atom_of_the_slab": "Ni, by 0.20 Å", "adatom's_Bader_charge_e": -0.16, "adatom's_Hirshfeld_moment_muB": 0.33, "cell's_moment_muB": 0.53, "change_in_the_work_function_eV": -0.21, "adatom's_rough_share_of_the_motion_along_the_path": 0.96, "atoms_around_the_adatom_A": "Ir 0.00 0.00 0.00; Ir -1.56 0.57 -1.56; Ni 1.47 0.61 -1.63; Ir -0.07 2.77 -2.01; Ir 1.28 -1.52 -3.30; Ir -0.08 0.75 -3.79; Ir -1.44 -1.52 -3.28"}, "saddle of the descent by exchange": {"energy_over_the_terrace_site_eV": 0.252, "nearest_neighbours_A": "1 Ir at 2.37, 1 Ir at 2.40", "distance_beyond_the_edge's_row_A": -0.95, "height_over_the_edge's_row_A": 1.95, "most_displaced_atom_of_the_slab": "Ir, by 0.12 Å", "adatom's_Bader_charge_e": -0.14, "adatom's_Hirshfeld_moment_muB": 0.0, "change_in_the_work_function_eV": -0.39, "adatom's_rough_share_of_the_motion_along_the_path": 0.92, "atoms_around_the_adatom_A": "Ir 0.00 0.00 0.00; Ir 0.77 -1.42 -1.73; Ir -0.67 0.98 -2.08; Ni -1.98 -1.25 -1.75; Ir 2.05 0.86 -2.07; Ir -3.39 0.88 -2.12; Ni 3.43 -1.31 -1.80; Ir 0.71 3.17 -2.56; Ir -0.65 -1.17 -3.92"}, "site at the step's foot": {"energy_over_the_terrace_site_eV": -1.339, "nearest_neighbours_A": "1 Ir at 2.50, 2 Ir at 2.52, 1 Ni at 2.58, 1 Ir at 2.72", "distance_beyond_the_edge's_row_A": 2.23, "height_over_the_edge's_row_A": -0.02, "most_displaced_atom_of_the_slab": "Ir, by 0.10 Å", "adatom's_Bader_charge_e": -0.1, "adatom's_Hirshfeld_moment_muB": 0.0, "change_in_the_work_function_eV": -0.11, "atoms_around_the_adatom_A": "Ir 0.00 0.00 0.00; Ir 1.40 0.07 -2.07; Ir -1.30 2.12 -0.40; Ir -1.41 0.05 -2.08; Ni 1.36 2.15 -0.44; Ir -0.02 -2.19 -1.62; Ir 0.00 2.38 -2.63; Ir 2.73 -2.23 -1.70; Ir -2.73 -2.24 -1.71"}, "saddle along the step's foot": {"energy_over_the_terrace_site_eV": 0.099, "nearest_neighbours_A": "1 Ir at 2.37, 1 Ir at 2.51, 1 Ir at 2.77", "distance_beyond_the_edge's_row_A": 2.89, "height_over_the_edge's_row_A": -0.16, "most_displaced_atom_of_the_slab": "Ir, by 0.15 Å", "adatom's_Bader_charge_e": -0.09, "adatom's_Hirshfeld_moment_muB": 0.0, "change_in_the_work_function_eV": -0.15, "adatom's_rough_share_of_the_motion_along_the_path": 0.96, "atoms_around_the_adatom_A": "Ir 0.00 0.00 0.00; Ir -0.34 0.82 -2.20; Ir 1.09 -1.58 -1.62; Ir -1.66 -1.53 -1.61; Ni -0.30 2.75 -0.45; Ir 2.40 0.74 -2.03; Ir 2.38 2.83 -0.39; Ir -3.05 0.74 -2.06; Ir -0.32 -3.88 -1.22; Ir 1.04 3.04 -2.60; Ir -3.03 2.84 -0.40; Ir -0.32 -1.22 -3.99"}, "rearranged structure": {"energy_over_the_terrace_site_eV": -2.083, "nearest_neighbours_A": "1 Ni at 2.57, 1 Ir at 2.62, 1 Ir at 2.63, 1 Ir at 2.64, 1 Ir at 2.65, 2 Ir at 2.67, 1 Ir at 2.69", "distance_beyond_the_edge's_row_A": 0.05, "height_over_the_edge's_row_A": 0.02, "most_displaced_atom_of_the_slab": "Ni, by 2.65 Å, with its neighbours 2 Ir at 2.43, 1 Ir at 2.56, 1 Ir at 2.57, 1 Ir at 2.67 Å", "adatom's_Bader_charge_e": -0.12, "adatom's_Hirshfeld_moment_muB": 0.0, "change_in_the_work_function_eV": -0.06, "atoms_around_the_adatom_A": "Ir 0.00 0.00 0.00; Ni 1.35 -2.17 0.31; Ir -1.36 0.22 -2.22; Ir 1.36 0.23 -2.24; Ir 1.36 2.23 -0.41; Ir -1.35 2.24 -0.41; Ir -0.04 -2.08 -1.68; Ir 2.67 -0.01 -0.01; Ir -2.69 0.03 -0.01; Ir 0.00 2.56 -2.70; Ir -2.72 -2.08 -1.67; Ir 2.75 -2.08 -1.67"}}, "clean_surface": {"work_function_eV": {"PBEsol": 5.38, "r²SCAN+rVV10": 5.36, "RPBE": 5.11}, "largest_Hirshfeld_moment_of_an_atom_muB": {"PBEsol": 0.0, "r²SCAN+rVV10": 0.54, "RPBE": 0.0}}, "free_atom": {"moment_muB": {"PBEsol": 3.0, "r²SCAN+rVV10": 3.0, "RPBE": 3.0}}, "notes_on_the_results": {"doubts": ["The search met a structure in which the atom has gone beneath the surface, or displaced or reacted with its atoms, and which is 0.74 eV lower in PBEsol. So any barriers are those of a metastable adatom. In PBEsol that structure is the exchange's end.", "The clean slab is magnetic in r²SCAN+rVV10 (up to 0.54 μB on an atom), but not in PBEsol and RPBE. That magnetism may be an error of the functional, which its values then carry."]}, "run_times": ["r²SCAN+rVV10 relaxation of a bulk metal in the DFT code (1 atoms): 12 s on 8 vCPUs (AMD EPYC).", "r²SCAN+rVV10 relaxation of a clean slab (80 atoms): 2,701 s on 16 vCPUs (Intel Xeon).", "PBEsol relaxation of a bulk metal in the DFT code (1 atoms): 8 s on 8 vCPUs (AMD EPYC).", "PBEsol relaxation of a clean slab, 2 runs (80 atoms): 105 to 591 s each on 16 vCPUs (Intel Xeon).", "search for sites and paths on the learned potential PET-OMat-S v1.0.0 (81 atoms): 406 s on 8 vCPUs (AMD EPYC).", "PBEsol single points that steer the search in the DFT code, 14 runs (81 atoms): 85 to 862 s each on 16 vCPUs (AMD EPYC, Intel Xeon).", "search for sites and paths on the learned potential PET-OMAD-S v1.0.0, corrected to the DFT points so far, 8 runs (81 atoms): 230 to 451 s each on 8 vCPUs (AMD EPYC, Intel Xeon).", "PBEsol points that settle a minimum, and its search for lower states, in the DFT code, 5 runs (81 atoms): 442 to 666 s each on 16 vCPUs (AMD EPYC, Intel Xeon).", "PBEsol points that settle a saddle, and its search for lower states, in the DFT code, 5 runs (81 atoms): 600 to 877 s each on 16 vCPUs (AMD EPYC, Intel Xeon).", "PBEsol single point of a clean slab, with the search for lower states, in the DFT code (80 atoms): 339 s on 16 vCPUs (AMD EPYC).", "PBEsol states of a free atom in the DFT code (1 atoms): 30 s on 8 vCPUs (AMD EPYC).", "PBEsol single points for the adatom's vibrations in the DFT code, 6 runs (81 atoms): 178 to 1,284 s each on 16 vCPUs (AMD EPYC, Intel Xeon).", "r²SCAN+rVV10 single point of a clean slab, with the search for lower states, in the DFT code (80 atoms): 2,059 s on 16 vCPUs (AMD EPYC).", "r²SCAN+rVV10 states of a free atom in the DFT code (1 atoms): 242 s on 8 vCPUs (AMD EPYC).", "r²SCAN+rVV10 points that settle a minimum, and its search for lower states, in the DFT code, 3 runs (81 atoms): 2,077 to 3,587 s each on 16 vCPUs (AMD EPYC, Intel Xeon).", "r²SCAN+rVV10 points that settle a saddle, and its search for lower states, in the DFT code, 5 runs (81 atoms): 2,347 to 4,075 s each on 16 vCPUs (AMD EPYC, Intel Xeon).", "RPBE relaxation of a bulk metal in the DFT code (1 atoms): 9 s on 8 vCPUs (AMD EPYC).", "RPBE relaxation of a clean slab, 2 runs (80 atoms): 95 to 550 s each on 16 vCPUs (AMD EPYC, Intel Xeon).", "RPBE single point of a clean slab, with the search for lower states, in the DFT code (80 atoms): 376 s on 16 vCPUs (AMD EPYC).", "RPBE states of a free atom in the DFT code (1 atoms): 49 s on 8 vCPUs (AMD EPYC).", "RPBE points that settle a minimum, and its search for lower states, in the DFT code, 3 runs (81 atoms): 402 to 630 s each on 16 vCPUs (AMD EPYC, Intel Xeon).", "RPBE points that settle a saddle, and its search for lower states, in the DFT code, 5 runs (81 atoms): 505 to 1,959 s each on 16 vCPUs (AMD EPYC, Intel Xeon).", "PBEsol points that settle a saddle, and its search for lower states, in the DFT code (81 atoms): 53 s on one H100.", "r²SCAN+rVV10 points that settle a saddle, and its search for lower states, in the DFT code (81 atoms): 167 s on one H100.", "RPBE points that settle a saddle, and its search for lower states, in the DFT code (81 atoms): 40 s on one H100."]}